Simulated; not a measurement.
{"material": "amorphous Ti₆₂Nb₂₄La₁₄ oxide", "nominal_atomic_percent": {"La": 4.59, "Nb": 7.87, "O": 67.21, "Ti": 20.33}, "how_its_cells_were_made": "The learned potential PET-MAD-S 1.6 cooled 6 melts of about 99 atoms (starting temperature 3000 to 4000 K) at 67 to 88 K/ps, with its pressure corrected to DFT's, to 45% of their starting temperature, and then to 300 K in a few ps. VASP, in r²SCAN+rVV10 without spin, then relaxed each glass's atoms and volume at 0 K. Springs kept the hot anions from pairing. So fast a quench leaves more disorder than a real glass has, and the composition may really crystallise or unmix.", "cell": "Number 4 of 6. One cell's values scatter about the glass's.", "atoms_in_the_cell": {"La": 4, "Nb": 8, "O": 66, "Ti": 20}, "structure": {"method": "A learned potential's quench, last relaxed in r²SCAN+rVV10 by our DFT code.", "cubic_cell_side_angstrom": 10.802, "positions_angstrom": {"La": [[0.61, 9.12, 4.49], [0.05, 5.45, 2.58], [6.76, 9.89, 9.81], [4.7, 6.46, 1.36]], "Nb": [[1.06, 4.87, 6.84], [8.0, 3.54, 2.7], [8.02, 7.14, 1.37], [9.03, 7.04, 5.81], [10.03, 9.62, 1.12], [2.67, 9.0, 10.66], [5.07, 4.58, 7.02], [4.15, 10.74, 1.93]], "O": [[2.51, 4.57, 3.06], [6.95, 4.14, 6.76], [5.49, 1.09, 3.23], [8.69, 6.1, 10.57], [5.91, 10.47, 1.3], [9.15, 9.52, 10.05], [0.1, 10.51, 2.53], [8.9, 1.4, 3.2], [1.18, 5.61, 5.12], [7.06, 1.02, 6.52], [5.21, 1.91, 10.68], [1.26, 2.46, 1.14], [5.65, 9.45, 7.86], [4.63, 4.22, 0.53], [9.38, 4.07, 4.04], [4.8, 0.15, 5.8], [7.56, 8.21, 5.62], [8.04, 1.19, 9.13], [2.77, 1.94, 4.53], [5.36, 8.68, 5.11], [9.76, 5.25, 6.55], [2.8, 7.09, 10.48], [7.18, 2.03, 1.61], [9.56, 3.28, 1.51], [9.86, 7.72, 1.58], [5.28, 6.16, 6.13], [6.2, 4.16, 2.45], [0.96, 5.12, 0.32], [9.94, 0.72, 0.48], [10.01, 0.03, 5.38], [1.78, 7.16, 2.91], [0.16, 4.76, 8.81], [2.89, 9.5, 8.86], [0.12, 10.41, 8.35], [8.21, 9.65, 1.85], [4.51, 6.42, 3.68], [1.05, 3.03, 6.53], [7.3, 2.8, 4.5], [10.8, 2.21, 9.35], [2.83, 1.37, 7.72], [7.3, 10.74, 4.43], [2.12, 10.16, 6.11], [6.64, 7.66, 0.21], [2.62, 3.36, 9.56], [1.99, 6.16, 7.89], [4.02, 8.77, 1.23], [2.75, 7.91, 5.24], [4.82, 2.88, 5.82], [3.1, 4.34, 6.59], [4.8, 5.03, 8.79], [3.26, 10.05, 3.48], [8.18, 9.66, 7.66], [0.92, 9.11, 0.33], [8.39, 5.46, 2.19], [3.67, 1.97, 2.01], [9.94, 7.24, 4.22], [0.54, 2.52, 3.5], [7.64, 5.82, 4.99], [10.76, 7.4, 9.28], [5.63, 2.73, 8.31], [10.37, 8.29, 6.57], [8.24, 3.98, 8.91], [6.71, 7.3, 2.82], [8.56, 7.06, 7.96], [2.99, 0.08, 0.48], [8.99, 2.53, 6.55]], "Ti": [[5.35, 2.72, 1.52], [7.27, 0.34, 2.6], [8.46, 4.07, 5.64], [1.29, 6.28, 9.57], [1.91, 10.64, 7.81], [1.03, 3.4, 10.36], [5.79, 1.52, 5.1], [6.59, 9.78, 6.44], [9.61, 8.69, 8.25], [7.45, 2.6, 8.0], [3.73, 9.5, 5.17], [2.7, 6.39, 4.19], [4.46, 3.34, 9.72], [9.81, 0.76, 9.42], [8.72, 1.11, 5.19], [9.15, 5.56, 8.98], [6.15, 7.0, 4.61], [10.49, 1.77, 2.11], [2.28, 2.82, 2.96], [2.83, 2.47, 6.22]]}}, "density": {"method": "The volume that VASP's r²SCAN+rVV10 gave after the learned potential's quench.", "known_error": "It was 4% from the measured density (root mean square) in 45 oxide glasses and dense films.", "g_per_cm3": 4.36}, "thermal_conductivity": {"method": "Calculated by the harmonic theory of Allen and Feldman, in r²SCAN+rVV10 without spin, by our plane-wave PAW DFT code. That relaxed the cell's atoms again at its volume, to 0.003 eV/Å, and found its force constants by perturbation theory, at 500 eV and Γ. They were interpolated to 4×4×4 wavevectors, with the long-ranged forces of the Born charges. A mode's diffusivity sums its couplings to the others by the heat flux, and we gave that sum's delta function a Gaussian's standard deviation of 1.2 meV, which is four spacings of the lower half of the modes. The modes have Bose–Einstein statistics, and the structure is frozen at every temperature. Anharmonicity, the long free paths of sound waves, any electrons' heat and a film's interfaces are left out.", "known_error": "It usually reads low, and it failed its check on films. For about 55 bulk oxide glasses at room temperature, it gave a median 0.8 of the measured value, and 0.65 to 1.1 for eight in ten. About a quarter of those were measured as diffusivities, which we multiplied by our own heat capacities. For 19 oxide and nitride films the median was 0.8 too, but that range was 0.5 to 1.6, and it predicted the changes between one laboratory's films no better than assuming none. In–Zn and In–Ga–Zn oxides read 0.45 to 0.75, and no oxide of Hf or Zr could be checked. Other temperatures are nearly unchecked, and the cold values can be much lower still, as Si₃N₄'s was at 100 K.", "at_300_k_w_per_m_k": 0.922, "along_x_y_and_z_at_300_k_w_per_m_k": [0.898, 0.931, 0.938], "by_temperature_w_per_m_k": {"100 K": 0.441, "150 K": 0.623, "200 K": 0.756, "250 K": 0.853, "300 K": 0.922, "400 K": 1.01, "500 K": 1.06, "600 K": 1.09}}, "dielectric_response": {"method": "Perturbation theory in r²SCAN+rVV10 by our DFT code, on a shifted 2×2×2 mesh, with the ions' part from the harmonic modes at Γ. One soft mode can dominate that part in a cell.", "known_error": "These weren't themselves checked against measurements. In 356 oxide cells both constants were a median 2% above those of a method in VASP, whose static constant erred by about 25% against measured oxides. That one was 1.6 to 1.8 times too high for five of nine films with much La or Zr, and only 0.4 to 0.6 of the four highest measured constants, those of Nb₂O₅, SrTa₂O₆, LaLuO₃ and a bismuth borate.", "electronic_dielectric_constant": 4.91, "static_dielectric_constant": 28.4, "mean_born_charges_e": {"La": 4.57, "Nb": 6.1, "O": -2.53, "Ti": 5.0}}, "run_times": ["r²SCAN+rVV10 relaxation, perturbation theory with a field and Allen–Feldman sums in our DFT code (98 atoms): 479 s on 16 vCPUs (AMD EPYC)."]}